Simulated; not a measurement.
{"subject": "Diffusion of Os along the Σ7 (21-30)[0001] symmetric tilt boundary of Ru (hcp)", "series": ["Solutes and the host's own atoms diffusing along the Σ7 (21-30)[0001] symmetric tilt boundary of Ru (hcp), in which the moving element changes", "Diffusion of Os along grain boundaries of Ru (hcp), in which the boundary changes", "Diffusion of Os along the Σ7 (21-30)[0001] symmetric tilt boundary of metals, in which the host changes"], "method": "Plane-wave PAW r²SCAN in our DFT code, at a cutoff of 540 eV, with no spin–orbit coupling, zero-point energy, tunnelling or entropy. The periodic cell has 108 sites and one defect, 8.3 Å from its images. Its size is fixed, as are the atoms at its second boundary, 12.2 Å away. The perfect crystal's cell has 96 sites, and meshes that are about as dense. A learned potential proposed the defect's forms and the hops between them, some of several atoms at once, within about 4.5 Å of the boundary. An optimiser of ours then relaxed on r²SCAN's forces the forms that might be lowest, and the forms and saddles of the lowest routes, aiming at 0.03 eV/Å, on 6 k-points and with a Gaussian smearing of 0.25 eV. Those runs had no spin. It passed by those of the host's hops that the potential, corrected by the case's DFT results, put about 0.3 eV or more under their route's top. For some lesser hop it found only a path that stays under the route's top, and no saddle. Hops in which atoms pass from site to site in a ring round the cell were left out. Each relaxed hop was traced from end to end, in steps that move no atom by more than about 1 Å, so a short one may have no points but its ends and its top. No frequencies were calculated. Each energy is a single point on 39 k-points, with a search for lower electronic states, extrapolated from a smearing of 0.15 eV. There the program solves a few k-points and interpolates to the rest, and the search's trials take a coarser mesh. The other methods are such single points on r²SCAN's deciding structures, on 39 k-points, scaled to their own volume of Ru: PBEsol (360 eV, lengths × 0.9954) and RPBE (360 eV, lengths × 1.0116). Lengths, charges and moments are r²SCAN's. A route is a chain of hops that carries Os on without end, at least partly along the named direction, and its migration barrier is its highest point over that defect's lowest form. A guest and its vacancy or extra atom travel together, within about half the cell's width, so routes on which they part are left out. Each activation energy counts from the lowest state in its own cell, so where the boundary binds the mover it can have a higher one than the crystal and still carry more. An activation energy adds the cost of forming that defect from the lowest state of Os in the same cell, with the host's atoms taken from or given to the perfect crystal.", "known_errors": "In random cases without a gap, a second search, twice as hard and on another potential, changed the easiest direction's value by 0.03 eV on average (2% of the mean value), and by over 0.1 eV in 4 of 32, and the other direction's by 0.02 eV on average (1% of the mean value), and by over 0.1 eV in 3 of 32. In tests, mostly of metals' grain boundaries, a new search in a cell of about twice the area changed the easiest direction's value by 0.15 eV on average (8% of the mean value), and by over 0.1 eV in 7 of 12, and the other direction's by 0.13 eV on average (6% of the mean value), and by over 0.1 eV in 3 of 11. One ordered boundary or interface at 0 K isn't a real one, which is more disordered and has many routes.", "lab_check": "This sort missed its lab check, of activation energies in metals. Differences between guests in one metal were off by 0.41 eV, or 148% of their measured size. Differences between metals' self-diffusion were off by 0.50 eV, or 54% of their measured size. Most guests' measurements are of the triple product, which includes segregation, and were compared with the route's top over the guest in the perfect crystal. The median of three of our higher-energy boundaries stood for a polycrystal. Each was taken in its easiest direction, though a real polycrystal needs the harder ones too.", "clean_boundary": {"method": "r²SCAN", "crystal": "hcp", "sigma": 7, "disorientation_deg": 21.79, "energy_J_m2": 1.841, "excess_volume_A": 0.29, "work_of_separation_J_m2": 5.22, "roomiest_hole_radius_A": 2.02, "roomiest_hole_radius_in_the_bulk_A": 1.89, "repeat_in_coincidence_cells": 1, "found_by": "A search of 1,330 trials on interatomic potentials, ranked by the learned PET-MAD, varied the grains' slide, the boundary's number of atoms and its repeat, at the crystal's composition. r²SCAN relaxed the lowest candidates, and this is the lowest of those that ended soundly, or the simplest that ties with it."}, "in_the_perfect_crystal": [{"defect": "Os on a site", "searched": {"PET-MAD": {"starts": 5, "forms": 1}, "r²SCAN": {"forms": 1}}, "forms": [{"form": "A", "Os": {"neighbours_A": {"Ru": [2.64, 2.64, 2.64, 2.64, 2.64, 2.64, 2.7, 2.7, 2.7, 2.71, 2.71, 2.71]}, "next_atom_beyond_those_A": 3.78, "Voronoi_volume_A3": 13.5, "from_the_nearest_Ru_site_A": 0.0, "Bader_charge_e": -0.12}, "over_the_lowest_form_eV": {"r²SCAN": 0.0}}], "lowest_form_over_the_lowest_state_of_Os_here_eV": {"r²SCAN": 0.0, "PBEsol": 0.0, "RPBE": 0.0}}, {"defect": "Os in place of Ru, with one Ru vacancy", "searched": {"PET-MAD": {"starts": 40, "forms": 12, "paths": 26}, "r²SCAN": {"forms": 12, "paths": 1}}, "forms": [{"form": "A", "Os": {"neighbours_A": {"Ru": [2.63, 2.63, 2.64, 2.64, 2.64, 2.65, 2.7, 2.7, 2.71, 2.71, 2.71, 2.71]}, "next_atom_beyond_those_A": 3.78, "Voronoi_volume_A3": 13.5, "from_the_nearest_Ru_site_A": 0.02, "Bader_charge_e": -0.13}, "emptiest_Ru_site_before_it_was_emptied": {"neighbours_A": {"Ru": [2.64, 2.64, 2.64, 2.64, 2.64, 2.64, 2.7, 2.7, 2.7, 2.7, 2.7, 2.7]}, "next_atom_beyond_those_A": 3.78, "Voronoi_volume_A3": 13.5}, "nearest_atom_to_that_site_now_A": 2.61, "Os_to_that_A": 3.77, "over_the_lowest_form_eV": {"r²SCAN": 0.0}}, {"form": "B", "Os": {"neighbours_A": {"Ru": [2.63, 2.63, 2.63, 2.63, 2.65, 2.65, 2.69, 2.69, 2.71, 2.71, 2.72]}, "next_atom_beyond_those_A": 3.75, "Voronoi_volume_A3": 14.4, "from_the_nearest_Ru_site_A": 0.01, "Bader_charge_e": -0.13}, "emptiest_Ru_site_before_it_was_emptied": {"neighbours_A": {"Ru": [2.64, 2.64, 2.64, 2.64, 2.64, 2.64, 2.7, 2.7, 2.7, 2.7, 2.7, 2.7]}, "next_atom_beyond_those_A": 3.78, "Voronoi_volume_A3": 13.5}, "nearest_atom_to_that_site_now_A": 2.6, "Os_to_that_A": 2.69, "over_the_lowest_form_eV": {"r²SCAN": 0.04}}, {"form": "C", "Os": {"neighbours_A": {"Ru": [2.63, 2.63, 2.63, 2.64, 2.64, 2.65, 2.7, 2.7, 2.7, 2.7, 2.7, 2.7]}, "next_atom_beyond_those_A": 3.78, "Voronoi_volume_A3": 13.4, "from_the_nearest_Ru_site_A": 0.0, "Bader_charge_e": -0.12}, "emptiest_Ru_site_before_it_was_emptied": {"neighbours_A": {"Ru": [2.64, 2.64, 2.64, 2.64, 2.64, 2.64, 2.7, 2.7, 2.7, 2.7, 2.7, 2.7]}, "next_atom_beyond_those_A": 3.78, "Voronoi_volume_A3": 13.5}, "nearest_atom_to_that_site_now_A": 2.61, "Os_to_that_A": 4.26, "over_the_lowest_form_eV": {"r²SCAN": 0.06}}], "lowest_form_over_the_lowest_state_of_Os_here_eV": {"r²SCAN": 2.87, "PBEsol": 3.09, "RPBE": 2.7}, "main_hops": [{"hop": 1, "between_forms": ["B", "B"], "atoms_that_move_A": [["Os", 2.68]], "Os_at_the_top": {"neighbours_A": {"Ru": [2.4, 2.45, 2.45, 2.54, 2.79, 2.79, 2.79, 2.79]}, "next_atom_beyond_those_A": 3.48, "Voronoi_volume_A3": 16.7, "Bader_charge_e": -0.02}, "top_over_its_two_ends_eV": {"r²SCAN": [2.7, 2.7]}, "top_over_the_lowest_form_eV": {"r²SCAN": 2.74}}], "lowest_route_in_any_direction": {"hops_in_a_repeat": 4, "repeat_A": 2.7, "highest_hop": 1, "migration_barrier_eV": {"r²SCAN": 2.74, "PBEsol": 2.8, "RPBE": 2.53}}}, {"defect": "Os as an interstitial, or on a site beside an interstitial Ru atom", "not_calculated": "The learned potential put this defect's forms, and any routes that it found, over 1 eV above another's."}], "at_the_boundary": [{"defect": "Os on a site", "searched": {"PET-MAD": {"starts": 35, "forms": 19}, "r²SCAN": {"forms": 16}}, "forms": [{"form": "A", "Os": {"height_A": 0.8, "neighbours_A": {"Ru": [2.59, 2.59, 2.64, 2.64, 2.66, 2.71, 2.71, 2.72, 2.83, 2.87, 2.87, 2.9]}, "next_atom_beyond_those_A": 3.83, "Voronoi_volume_A3": 14.3, "from_the_nearest_Ru_site_A": 0.01, "Bader_charge_e": -0.15}, "over_the_lowest_form_eV": {"r²SCAN": 0.0}}, {"form": "B", "Os": {"height_A": 1.77, "neighbours_A": {"Ru": [2.4, 2.56, 2.58, 2.58, 2.59, 2.6, 2.66, 2.66, 2.74, 2.74, 2.88]}, "next_atom_beyond_those_A": 3.58, "Voronoi_volume_A3": 13.3, "from_the_nearest_Ru_site_A": 0.0, "Bader_charge_e": -0.09}, "over_the_lowest_form_eV": {"r²SCAN": 0.05}}], "lowest_form_over_the_lowest_state_of_Os_here_eV": {"r²SCAN": 0.0, "PBEsol": 0.0, "RPBE": 0.0}}, {"defect": "Os in place of Ru, with one Ru vacancy", "searched": {"PET-MAD": {"starts": 292, "forms": 287, "paths": 560}, "r²SCAN": {"forms": 45, "paths": 26, "further_tops_looked_at": 19}}, "forms": [{"form": "A", "Os": {"height_A": 0.76, "neighbours_A": {"Ru": [2.58, 2.62, 2.64, 2.65, 2.67, 2.68, 2.7, 2.72, 2.77, 2.82, 2.83, 2.89]}, "next_atom_beyond_those_A": 3.81, "Voronoi_volume_A3": 14.0, "from_the_nearest_Ru_site_A": 0.06, "Bader_charge_e": -0.15}, "emptiest_Ru_site_before_it_was_emptied": {"height_A": 0.61, "neighbours_A": {"Ru": [2.38, 2.41, 2.55, 2.62, 2.62, 2.65, 2.65, 2.69, 2.91, 3.07, 3.07]}, "next_atom_beyond_those_A": 3.51, "Voronoi_volume_A3": 14.0}, "nearest_atom_to_that_site_now_A": 2.11, "Os_to_that_A": 3.99, "over_the_lowest_form_eV": {"r²SCAN": 0.0}}, {"form": "B", "Os": {"height_A": 2.26, "neighbours_A": {"Ru": [2.61, 2.62, 2.62, 2.63, 2.67, 2.67, 2.69, 2.69, 2.74, 2.78, 2.79, 3.12]}, "next_atom_beyond_those_A": 3.83, "Voronoi_volume_A3": 14.0, "from_the_nearest_Ru_site_A": 0.09, "Bader_charge_e": -0.1}, "emptiest_Ru_site_before_it_was_emptied": {"height_A": 0.61, "neighbours_A": {"Ru": [2.38, 2.41, 2.55, 2.62, 2.62, 2.65, 2.65, 2.69, 2.91, 3.07, 3.07]}, "next_atom_beyond_those_A": 3.51, "Voronoi_volume_A3": 14.0}, "nearest_atom_to_that_site_now_A": 2.11, "Os_to_that_A": 3.83, "over_the_lowest_form_eV": {"r²SCAN": 0.02}}, {"form": "C", "Os": {"height_A": 3.78, "neighbours_A": {"Ru": [2.63, 2.63, 2.64, 2.64, 2.65, 2.65, 2.65, 2.68, 2.72, 2.74, 2.75, 2.97]}, "next_atom_beyond_those_A": 3.8, "Voronoi_volume_A3": 13.8, "from_the_nearest_Ru_site_A": 0.08, "Bader_charge_e": -0.1}, "emptiest_Ru_site_before_it_was_emptied": {"height_A": 0.61, "neighbours_A": {"Ru": [2.38, 2.41, 2.55, 2.62, 2.62, 2.65, 2.65, 2.69, 2.91, 3.07, 3.07]}, "next_atom_beyond_those_A": 3.51, "Voronoi_volume_A3": 14.0}, "nearest_atom_to_that_site_now_A": 2.11, "Os_to_that_A": 4.26, "over_the_lowest_form_eV": {"r²SCAN": 0.04}}, {"form": "D", "Os": {"height_A": 2.05, "neighbours_A": {"Ru": [2.63, 2.64, 2.64, 2.65, 2.65, 2.65, 2.71, 2.72, 2.72, 2.73, 2.74]}, "next_atom_beyond_those_A": 3.58, "Voronoi_volume_A3": 14.6, "from_the_nearest_Ru_site_A": 0.05, "Bader_charge_e": -0.12}, "emptiest_Ru_site_before_it_was_emptied": {"height_A": 0.61, "neighbours_A": {"Ru": [2.38, 2.41, 2.55, 2.62, 2.62, 2.65, 2.65, 2.69, 2.91, 3.07, 3.07]}, "next_atom_beyond_those_A": 3.51, "Voronoi_volume_A3": 14.0}, "nearest_atom_to_that_site_now_A": 2.11, "Os_to_that_A": 2.71, "over_the_lowest_form_eV": {"r²SCAN": 0.11}}, {"form": "E", "Os": {"height_A": 3.11, "neighbours_A": {"Ru": [2.45, 2.58, 2.59, 2.6, 2.61, 2.65, 2.65, 2.66, 2.67, 2.91]}, "next_atom_beyond_those_A": 3.6, "Voronoi_volume_A3": 14.6, "from_the_nearest_Ru_site_A": 0.07, "Bader_charge_e": -0.1}, "emptiest_Ru_site_before_it_was_emptied": {"height_A": 1.77, "neighbours_A": {"Ru": [2.38, 2.56, 2.58, 2.58, 2.59, 2.6, 2.66, 2.66, 2.75, 2.75, 2.88]}, "next_atom_beyond_those_A": 3.57, "Voronoi_volume_A3": 13.3}, "nearest_atom_to_that_site_now_A": 2.09, "Os_to_that_A": 2.6, "over_the_lowest_form_eV": {"r²SCAN": 0.25}}, {"form": "F", "Os": {"height_A": 1.78, "neighbours_A": {"Ru": [2.38, 2.54, 2.56, 2.59, 2.59, 2.61, 2.61, 2.64, 2.77, 2.77, 2.84]}, "next_atom_beyond_those_A": 3.52, "Voronoi_volume_A3": 13.2, "from_the_nearest_Ru_site_A": 0.03, "Bader_charge_e": -0.1}, "emptiest_Ru_site_before_it_was_emptied": {"height_A": 1.77, "neighbours_A": {"Ru": [2.38, 2.56, 2.58, 2.58, 2.59, 2.6, 2.66, 2.66, 2.75, 2.75, 2.88]}, "next_atom_beyond_those_A": 3.57, "Voronoi_volume_A3": 13.3}, "nearest_atom_to_that_site_now_A": 2.11, "Os_to_that_A": 4.26, "over_the_lowest_form_eV": {"r²SCAN": 0.37}}, {"form": "G", "Os": {"height_A": 0.69, "neighbours_A": {"Ru": [2.43, 2.46, 2.5, 2.56, 2.57, 2.65, 2.65, 2.91, 3.13, 3.14]}, "next_atom_beyond_those_A": 3.5, "Voronoi_volume_A3": 15.2, "from_the_nearest_Ru_site_A": 0.11, "Bader_charge_e": -0.13}, "emptiest_Ru_site_before_it_was_emptied": {"height_A": 2.08, "neighbours_A": {"Ru": [2.64, 2.64, 2.65, 2.65, 2.67, 2.69, 2.71, 2.71, 2.71, 2.74, 2.77, 2.79]}, "next_atom_beyond_those_A": 3.6, "Voronoi_volume_A3": 13.9}, "nearest_atom_to_that_site_now_A": 2.59, "Os_to_that_A": 2.59, "over_the_lowest_form_eV": {"r²SCAN": 1.35}}], "lowest_form_over_the_lowest_state_of_Os_here_eV": {"r²SCAN": 1.2, "PBEsol": 1.29, "RPBE": 1.13}, "main_hops": [{"hop": 1, "between_forms": ["E", "F"], "atoms_that_move_A": [["Os", 2.6], ["Ru", 2.56]], "Os_at_the_top": {"height_A": 2.47, "neighbours_A": {"Ru": [2.39, 2.44, 2.56, 2.63, 2.64, 2.65, 2.77]}, "next_atom_beyond_those_A": 3.05, "Voronoi_volume_A3": 16.0, "Bader_charge_e": -0.07}, "top_over_its_two_ends_eV": {"r²SCAN": [1.2, 1.08]}, "top_over_the_lowest_form_eV": {"r²SCAN": 1.45}}, {"hop": 2, "between_forms": ["one that isn't listed", "one that isn't listed"], "atoms_that_move_A": [["Os", 2.55], ["Ru", 2.24]], "Os_at_the_top": {"height_A": 1.71, "neighbours_A": {"Ru": [2.44, 2.47, 2.47, 2.59, 2.61, 2.79, 2.8, 2.87, 2.87]}, "next_atom_beyond_those_A": 3.34, "Voronoi_volume_A3": 15.5, "Bader_charge_e": -0.12}, "top_over_the_lowest_form_eV": {"r²SCAN": 2.13}}, {"hop": 3, "between_forms": ["one that isn't listed", "one that isn't listed"], "atoms_that_move_A": [["Ru", 2.53], ["Ru", 2.29]], "Ru_at_the_top": {"height_A": 2.81, "neighbours_A": {"Ru": [2.43, 2.43, 2.43, 2.53, 2.55, 2.77, 2.78, 2.99, 2.99]}, "next_atom_beyond_those_A": 3.48, "Voronoi_volume_A3": 15.6, "Bader_charge_e": 0.01}, "top_over_the_lowest_form_eV": {"r²SCAN": 2.18}}, {"hop": 4, "between_forms": ["G", "one that isn't listed"], "atoms_that_move_A": [["Ru", 2.58], ["Ru", 2.25]], "Ru_at_the_top": {"height_A": 1.73, "neighbours_A": {"Ru": [2.43, 2.47, 2.47, 2.6, 2.67, 2.82, 2.82, 2.86, 2.86]}, "next_atom_beyond_those_A": 3.41, "Voronoi_volume_A3": 15.6, "Bader_charge_e": 0.01}, "top_over_the_lowest_form_eV": {"r²SCAN": 2.19}}, {"hop": 5, "between_forms": ["D", "G"], "atoms_that_move_A": [["Os", 2.61]], "Os_at_the_top": {"height_A": 1.12, "neighbours_A": {"Ru": [2.42, 2.47, 2.47, 2.52, 2.71, 2.71, 2.8, 3.01, 3.02]}, "next_atom_beyond_those_A": 3.49, "Voronoi_volume_A3": 16.3, "Bader_charge_e": -0.1}, "top_over_its_two_ends_eV": {"r²SCAN": [2.13, 0.89]}, "top_over_the_lowest_form_eV": {"r²SCAN": 2.24}}], "lowest_route_along_[0001]": {"hops_in_a_repeat": 12, "repeat_A": {"[0001]": 4.26, "[4-510]": 0.0}, "highest_hop": 1, "migration_barrier_eV": {"r²SCAN": 1.45, "PBEsol": 1.5, "RPBE": 1.35}}, "lowest_route_along_[4-510]": {"hops_in_a_repeat": 22, "repeat_A": {"[0001]": 0.0, "[4-510]": 7.15}, "highest_hop": 5, "migration_barrier_eV": {"r²SCAN": 2.24, "PBEsol": 2.34, "RPBE": 2.06}}}, {"defect": "Os as an interstitial, or on a site beside an interstitial Ru atom", "searched": {"PET-MAD": {"starts": 199, "forms": 120, "paths": 949}, "r²SCAN": {"forms": 58, "paths": 19, "further_tops_looked_at": 23}}, "forms": [{"form": "A", "Os": {"height_A": 0.56, "neighbours_A": {"Ru": [2.58, 2.58, 2.6, 2.6, 2.61, 2.61, 2.61, 2.65, 2.65, 2.65, 2.69]}, "next_atom_beyond_those_A": 3.67, "Voronoi_volume_A3": 13.2, "from_the_nearest_Ru_site_A": 0.03, "Bader_charge_e": -0.08}, "Ru_atom_farthest_off_a_site": {"height_A": 0.59, "neighbours_A": {"Ru": [2.24, 2.37, 2.39, 2.51, 2.53]}, "next_atom_beyond_those_A": 2.85, "Voronoi_volume_A3": 14.3, "from_the_nearest_Ru_site_A": 1.22}, "Os_to_that_A": 4.28, "host_atoms_well_off_their_sites": 2, "over_the_lowest_form_eV": {"r²SCAN": 0.0}}, {"form": "B", "Os": {"height_A": 0.57, "neighbours_A": {"Ru": [2.61, 2.62, 2.62, 2.62, 2.63, 2.63, 2.63, 2.64, 2.65, 2.65, 2.65]}, "next_atom_beyond_those_A": 3.65, "Voronoi_volume_A3": 13.3, "from_the_nearest_Ru_site_A": 0.04, "Bader_charge_e": -0.14}, "Ru_atom_farthest_off_a_site": {"height_A": 0.47, "neighbours_A": {"Ru": [2.14, 2.48, 2.55, 2.55, 2.58, 2.59, 2.63, 2.63, 2.68]}, "next_atom_beyond_those_A": 3.46, "Voronoi_volume_A3": 13.2, "from_the_nearest_Ru_site_A": 1.47}, "Os_to_that_A": 4.8, "host_atoms_well_off_their_sites": 1, "over_the_lowest_form_eV": {"r²SCAN": 0.05}}, {"form": "C", "Os": {"height_A": 3.63, "neighbours_A": {"Ru": [2.6, 2.64, 2.65, 2.65, 2.65, 2.65, 2.66, 2.66, 2.72, 2.73, 2.73, 2.74]}, "next_atom_beyond_those_A": 3.77, "Voronoi_volume_A3": 13.5, "from_the_nearest_Ru_site_A": 0.06, "Bader_charge_e": -0.1}, "Ru_atom_farthest_off_a_site": {"height_A": 0.47, "neighbours_A": {"Ru": [2.13, 2.47, 2.55, 2.55, 2.58, 2.58, 2.62, 2.62, 2.68]}, "next_atom_beyond_those_A": 3.45, "Voronoi_volume_A3": 13.2, "from_the_nearest_Ru_site_A": 1.47}, "Os_to_that_A": 4.41, "host_atoms_well_off_their_sites": 1, "over_the_lowest_form_eV": {"r²SCAN": 0.07}}, {"form": "D", "Os": {"height_A": 2.19, "neighbours_A": {"Ru": [2.62, 2.62, 2.62, 2.63, 2.64, 2.65, 2.65, 2.66, 2.7, 2.71, 2.74, 2.81]}, "next_atom_beyond_those_A": 3.66, "Voronoi_volume_A3": 13.5, "from_the_nearest_Ru_site_A": 0.13, "Bader_charge_e": -0.11}, "Ru_atom_farthest_off_a_site": {"height_A": 0.59, "neighbours_A": {"Ru": [2.24, 2.37, 2.39, 2.52, 2.54]}, "next_atom_beyond_those_A": 2.86, "Voronoi_volume_A3": 14.3, "from_the_nearest_Ru_site_A": 1.22}, "Os_to_that_A": 4.99, "host_atoms_well_off_their_sites": 2, "over_the_lowest_form_eV": {"r²SCAN": 0.11}}, {"form": "E", "Os": {"height_A": 1.36, "neighbours_A": {"Ru": [2.39, 2.56, 2.56, 2.63, 2.64, 2.65, 2.74, 2.74, 2.76, 2.83]}, "next_atom_beyond_those_A": 3.29, "Voronoi_volume_A3": 14.3, "from_the_nearest_Ru_site_A": 0.35, "Bader_charge_e": -0.14}, "Ru_atom_farthest_off_a_site": {"height_A": 0.6, "neighbours_A": {"Ru": [2.23, 2.37, 2.38, 2.51, 2.53]}, "next_atom_beyond_those_A": 2.85, "Voronoi_volume_A3": 14.3, "from_the_nearest_Ru_site_A": 1.23}, "Os_to_that_A": 3.99, "host_atoms_well_off_their_sites": 2, "over_the_lowest_form_eV": {"r²SCAN": 0.12}}, {"form": "F", "Os": {"height_A": 1.66, "neighbours_A": {"Ru": [2.17, 2.48, 2.55, 2.56, 2.57, 2.58, 2.62, 2.62, 2.71]}, "next_atom_beyond_those_A": 3.49, "Voronoi_volume_A3": 13.4, "from_the_nearest_Ru_site_A": 0.68, "Bader_charge_e": -0.04}, "Ru_atom_farthest_off_a_site": {"height_A": 0.52, "neighbours_A": {"Os": [2.17], "Ru": [2.46, 2.55, 2.55, 2.55, 2.59, 2.64, 2.65, 2.72]}, "next_atom_beyond_those_A": 3.5, "Voronoi_volume_A3": 13.4, "from_the_nearest_Ru_site_A": 1.51}, "Os_to_that_A": 2.17, "host_atoms_well_off_their_sites": 2, "over_the_lowest_form_eV": {"r²SCAN": 0.37}}, {"form": "G", "Os": {"height_A": 1.67, "neighbours_A": {"Ru": [2.33, 2.41, 2.42, 2.52, 2.53, 2.77]}, "next_atom_beyond_those_A": 3.11, "Voronoi_volume_A3": 15.2, "from_the_nearest_Ru_site_A": 1.27, "Bader_charge_e": -0.03}, "Ru_atom_farthest_off_a_site": {"height_A": 0.26, "neighbours_A": {"Ru": [2.3, 2.54, 2.56, 2.56, 2.61, 2.68, 2.7, 2.72, 2.73, 3.04]}, "next_atom_beyond_those_A": 3.41, "Voronoi_volume_A3": 14.1, "from_the_nearest_Ru_site_A": 1.28}, "Os_to_that_A": 4.01, "host_atoms_well_off_their_sites": 3, "over_the_lowest_form_eV": {"r²SCAN": 0.85}}, {"form": "H", "Os": {"height_A": 1.48, "neighbours_A": {"Ru": [2.44, 2.56, 2.57, 2.61, 2.62, 2.62, 2.68, 2.78, 2.8, 2.81]}, "next_atom_beyond_those_A": 3.54, "Voronoi_volume_A3": 14.8, "from_the_nearest_Ru_site_A": 0.48, "Bader_charge_e": -0.13}, "Ru_atom_farthest_off_a_site": {"height_A": 0.53, "neighbours_A": {"Ru": [2.17, 2.52, 2.52, 2.62, 2.63, 2.7, 2.71, 2.72], "Os": [2.61]}, "next_atom_beyond_those_A": 3.23, "Voronoi_volume_A3": 13.8, "from_the_nearest_Ru_site_A": 1.53}, "Os_to_that_A": 2.61, "host_atoms_well_off_their_sites": 3, "over_the_lowest_form_eV": {"r²SCAN": 2.47}}, {"form": "I", "Os": {"height_A": 2.04, "neighbours_A": {"Ru": [2.43, 2.49, 2.54, 2.54, 2.55, 2.66, 2.7, 2.84, 2.84, 3.0]}, "next_atom_beyond_those_A": 3.08, "Voronoi_volume_A3": 14.1, "from_the_nearest_Ru_site_A": 1.0, "Bader_charge_e": -0.11}, "Ru_atom_farthest_off_a_site": {"height_A": 1.05, "neighbours_A": {"Ru": [2.4, 2.43, 2.45, 2.51, 2.51, 2.76, 2.77, 2.9, 3.08], "Os": [2.55]}, "next_atom_beyond_those_A": 3.47, "Voronoi_volume_A3": 13.8, "from_the_nearest_Ru_site_A": 1.34}, "Os_to_that_A": 2.55, "host_atoms_well_off_their_sites": 5, "over_the_lowest_form_eV": {"r²SCAN": 2.75}}], "lowest_form_over_the_lowest_state_of_Os_here_eV": {"r²SCAN": 1.32, "PBEsol": 1.49, "RPBE": 1.24}, "main_hops": [{"hop": 1, "between_forms": ["G", "one that isn't listed"], "atoms_that_move_A": [["Os", 1.46], ["Ru", 1.31], ["Ru", 1.07]], "Os_at_the_top": {"height_A": 1.8, "neighbours_A": {"Ru": [2.43, 2.44, 2.45, 2.53, 2.54, 2.71]}, "next_atom_beyond_those_A": 3.12, "Voronoi_volume_A3": 15.7, "Bader_charge_e": -0.04}, "top_over_the_lowest_form_eV": {"r²SCAN": 1.0}}, {"hop": 2, "between_forms": ["G", "F"], "atoms_that_move_A": [["Ru", 1.49], ["Os", 1.14]], "Os_at_the_top": {"height_A": 1.82, "neighbours_A": {"Ru": [2.29, 2.4, 2.42, 2.45, 2.54, 2.59]}, "next_atom_beyond_those_A": 2.86, "Voronoi_volume_A3": 13.8, "Bader_charge_e": -0.07}, "top_over_its_two_ends_eV": {"r²SCAN": [0.17, 0.66]}, "top_over_the_lowest_form_eV": {"r²SCAN": 1.02}}, {"hop": 3, "between_forms": ["I", "D"], "atoms_that_move_A": [["Ru", 1.65], ["Os", 1.62], ["Ru", 1.4], ["Ru", 1.28], ["Ru", 1.27], ["Ru", 1.23], ["Ru", 0.96]], "Os_at_the_top": {"height_A": 1.69, "neighbours_A": {"Ru": [2.36, 2.48, 2.5, 2.59, 2.59, 2.6, 2.64, 2.7, 2.77]}, "next_atom_beyond_those_A": 3.18, "Voronoi_volume_A3": 13.7, "Bader_charge_e": -0.09}, "top_over_its_two_ends_eV": {"r²SCAN": [0.71, 3.35]}, "top_over_the_lowest_form_eV": {"r²SCAN": 3.46}}, {"hop": 4, "between_forms": ["E", "H"], "atoms_that_move_A": [["Ru", 2.68], ["Ru", 2.6]], "Ru_at_the_top": {"height_A": 0.3, "neighbours_A": {"Ru": [2.2, 2.42, 2.42, 2.61, 2.85], "Os": [2.54]}, "next_atom_beyond_those_A": 2.97, "Voronoi_volume_A3": 14.9, "Bader_charge_e": 0.04}, "top_over_its_two_ends_eV": {"r²SCAN": [3.43, 1.07]}, "top_over_the_lowest_form_eV": {"r²SCAN": 3.54}}], "lowest_route_along_[0001]": {"hops_in_a_repeat": 5, "repeat_A": {"[0001]": 4.26, "[4-510]": 0.0}, "highest_hop": 2, "migration_barrier_eV": {"r²SCAN": 1.02, "PBEsol": 1.07, "RPBE": 0.95}}, "lowest_route_along_[4-510]": {"hops_in_a_repeat": 13, "repeat_A": {"[0001]": 0.0, "[4-510]": 7.15}, "highest_hop": 4, "migration_barrier_eV": {"r²SCAN": 3.54, "PBEsol": 3.9, "RPBE": 3.37}}}], "result": {"in the perfect crystal": {"carried_in_r²SCAN_by": "Os in place of Ru, with one Ru vacancy", "activation_energy_eV": {"r²SCAN": 5.6, "PBEsol": 5.89, "RPBE": 5.22}}, "along [0001]": {"carried_in_r²SCAN_by": "Os as an interstitial, or on a site beside an interstitial Ru atom", "activation_energy_eV": {"r²SCAN": 2.35, "PBEsol": 2.56, "RPBE": 2.19}}, "along [4-510]": {"carried_in_r²SCAN_by": "Os in place of Ru, with one Ru vacancy", "activation_energy_eV": {"r²SCAN": 3.44, "PBEsol": 3.62, "RPBE": 3.19}}, "segregation_energy_eV_negative_if_bound": {"r²SCAN": -0.02, "PBEsol": -0.04, "RPBE": -0.01}, "easiest_top_over_the_lowest_state_in_the_perfect_crystal_eV": {"r²SCAN": 2.32, "PBEsol": 2.52, "RPBE": 2.18}, "easiest_direction_less_the_perfect_crystal_eV": {"r²SCAN": -3.26, "PBEsol": -3.33, "RPBE": -3.04}, "agreement": "The methods agree on the sign. In r²SCAN, PBEsol and RPBE the activation energy is lower along the boundary. They span 0.29 eV, or 9% of the largest.", "with_the_segregation_energy_counted": {"about": "That difference plus the segregation energy is the change in the activation energy of the flux of Os, while it's dilute and in equilibrium with the perfect crystal. A strongly bound one soon fills its sites, and then gains less.", "easiest_direction_less_the_perfect_crystal_eV": {"r²SCAN": -3.28, "PBEsol": -3.37, "RPBE": -3.05}, "agreement": "The methods agree on the sign. In r²SCAN, PBEsol and RPBE that flux has a lower activation energy along the boundary. They span 0.32 eV, or 9% of the largest."}, "second_code": "On the same structures and the relaxations' k-points, r²SCAN gives the easiest route a migration barrier of 1.01 eV in our DFT code and 1.01 eV in VASP, 1% apart.", "log10_rates": {"about": "The common logarithm of (kT/h) exp(−E/kT), per second, with that activation energy as E. The prefactor is assumed, and entropies and correlation are left out, so it may be off by a few powers of ten.", "at_100_C": {"easiest direction": {"r²SCAN": -18.8, "PBEsol": -21.7, "RPBE": -16.7, "spread": 5.0}, "perfect crystal": {"r²SCAN": -62.7, "PBEsol": -66.7, "RPBE": -57.6, "spread": 9.1}}, "at_400_C": {"easiest direction": {"r²SCAN": -4.4, "PBEsol": -6.0, "RPBE": -3.2, "spread": 2.8}, "perfect crystal": {"r²SCAN": -28.8, "PBEsol": -31.0, "RPBE": -25.9, "spread": 5.1}}}}, "structures": {"of": "Os as an interstitial, or on a site beside an interstitial Ru atom, at the boundary, relaxed in r²SCAN", "cell_A": [[4.2623, 7.1544, 0.0], [-4.2623, 7.1544, 0.0], [0.0, 0.0, 24.4834]], "boundary_at_z_A": 12.24, "symbols": "Ru Ru Ru Ru Ru Ru Ru Ru Ru Ru Ru Ru Ru Ru Ru Ru Ru Ru Ru Ru Ru Ru Ru Ru Ru Ru Ru Ru Ru Ru Ru Ru Ru Ru Ru Ru Ru Ru Ru Ru Ru Ru Ru Ru Ru Ru Ru Ru Ru Ru Ru Ru Ru Ru Ru Ru Ru Ru Ru Ru Ru Ru Ru Ru Ru Ru Ru Ru Ru Ru Ru Ru Ru Ru Ru Ru Ru Ru Ru Ru Ru Ru Ru Ru Ru Ru Ru Ru Ru Ru Ru Ru Ru Ru Ru Ru Ru Ru Ru Ru Ru Ru Ru Ru Ru Ru Ru Ru Os", "lowest_form_A": [[1.07, 2.71, 0.56], [3.2, 4.31, 0.59], [1.07, 0.13, 0.99], [3.2, 1.68, 1.77], [1.07, 2.33, 22.51], [3.2, 6.45, 23.43], [1.07, 4.99, 23.68], [3.2, 1.66, 23.88], [1.07, 9.87, 0.56], [3.2, 11.46, 0.59], [1.07, 7.28, 0.99], [3.2, 8.84, 1.77], [1.07, 9.48, 22.51], [3.2, 13.6, 23.43], [1.07, 12.14, 23.68], [3.2, 8.81, 23.88], [1.07, 4.82, 2.04], [3.2, 6.3, 2.31], [1.07, 2.25, 3.1], [3.2, 3.8, 3.27], [1.07, 6.86, 3.79], [3.2, 1.21, 4.25], [1.07, 4.31, 4.73], [3.2, 5.84, 4.99], [1.07, 1.74, 5.67], [3.2, 3.28, 5.92], [1.06, 6.36, 6.47], [3.2, 0.72, 6.84], [1.06, 3.81, 7.38], [3.2, 5.34, 7.62], [1.07, 1.26, 8.28], [3.2, 2.78, 8.6], [1.03, 5.87, 9.07], [3.2, 0.22, 9.47], [1.06, 3.31, 10.04], [3.2, 4.79, 10.17], [0.9, 0.8, 10.87], [3.2, 2.27, 11.23], [1.1, 2.85, 12.83], [2.08, 0.17, 12.83], [3.2, 6.98, 13.3], [1.14, 5.39, 14.06], [3.2, 2.32, 14.42], [0.93, 0.88, 14.8], [3.2, 4.86, 15.45], [1.06, 3.35, 15.64], [3.2, 0.28, 16.2], [1.05, 5.94, 16.57], [3.2, 2.83, 17.07], [1.06, 1.31, 17.38], [3.2, 5.42, 18.03], [1.07, 3.88, 18.28], [3.2, 0.79, 18.81], [1.07, 6.43, 19.21], [3.2, 3.36, 19.74], [1.07, 1.83, 19.96], [3.2, 5.9, 20.67], [1.07, 4.38, 20.95], [3.2, 1.3, 21.38], [1.07, 6.95, 21.82], [3.2, 3.9, 22.42], [1.06, 11.98, 2.04], [3.2, 13.46, 2.31], [1.07, 9.4, 3.1], [3.2, 10.95, 3.27], [1.06, 14.01, 3.79], [3.2, 8.37, 4.24], [1.06, 11.46, 4.73], [3.2, 13.0, 4.99], [1.06, 8.9, 5.67], [3.2, 10.43, 5.93], [1.07, 13.52, 6.47], [3.2, 7.88, 6.83], [1.07, 10.96, 7.38], [3.2, 12.49, 7.62], [1.06, 8.41, 8.28], [3.2, 9.94, 8.6], [1.1, 13.02, 9.07], [3.2, 7.34, 9.37], [1.08, 10.46, 10.04], [3.2, 11.98, 10.25], [1.23, 7.95, 10.87], [3.2, 9.53, 11.33], [0.98, 12.58, 11.6], [3.2, 11.74, 12.83], [1.03, 10.0, 12.83], [4.32, 14.47, 12.83], [0.99, 12.55, 14.06], [3.2, 9.59, 14.35], [1.2, 8.03, 14.8], [3.2, 12.04, 15.43], [1.07, 10.51, 15.64], [3.2, 7.43, 16.23], [1.08, 13.09, 16.57], [3.2, 10.01, 17.07], [1.07, 8.46, 17.38], [3.2, 12.57, 18.03], [1.06, 11.04, 18.28], [3.2, 7.95, 18.83], [1.06, 13.59, 19.21], [3.2, 10.51, 19.73], [1.06, 8.98, 19.96], [3.2, 13.06, 20.68], [1.07, 11.54, 20.95], [3.2, 8.46, 21.38], [1.06, 14.11, 21.82], [3.2, 11.05, 22.42], [1.15, 5.42, 11.6], [3.2, 4.41, 12.8]], "top_of_the_easiest_route_A": [[1.07, 2.71, 0.56], [3.2, 4.31, 0.59], [1.07, 0.13, 0.99], [3.2, 1.68, 1.77], [1.07, 2.33, 22.51], [3.2, 6.45, 23.43], [1.07, 4.99, 23.68], [3.2, 1.66, 23.88], [1.07, 9.87, 0.56], [3.2, 11.46, 0.59], [1.07, 7.28, 0.99], [3.2, 8.84, 1.77], [1.07, 9.48, 22.51], [3.2, 13.6, 23.43], [1.07, 12.14, 23.68], [3.2, 8.81, 23.88], [1.07, 4.82, 2.05], [3.2, 6.31, 2.32], [1.07, 2.25, 3.1], [3.2, 3.8, 3.27], [1.07, 6.86, 3.8], [3.2, 1.23, 4.25], [1.07, 4.32, 4.74], [3.2, 5.86, 5.0], [1.06, 1.77, 5.68], [3.2, 3.3, 5.94], [1.07, 6.38, 6.47], [3.2, 0.75, 6.82], [1.07, 3.82, 7.39], [3.2, 5.36, 7.64], [1.05, 1.27, 8.31], [3.2, 2.79, 8.6], [1.08, 5.9, 9.09], [3.18, 0.28, 9.4], [1.06, 3.31, 10.05], [3.2, 4.86, 10.24], [1.05, 0.8, 11.0], [3.17, 2.29, 11.29], [1.09, 5.35, 11.59], [3.13, 4.38, 12.83], [1.02, 2.82, 12.82], [3.13, 6.93, 12.23], [1.08, 5.51, 14.01], [3.18, 2.28, 14.36], [3.14, 4.85, 15.44], [1.04, 3.28, 15.56], [3.31, 0.29, 16.32], [1.08, 5.87, 16.59], [3.16, 2.81, 17.07], [1.07, 1.28, 17.35], [3.2, 5.4, 18.03], [1.06, 3.87, 18.28], [3.19, 0.78, 18.86], [1.07, 6.41, 19.21], [3.2, 3.34, 19.72], [1.06, 1.81, 19.93], [3.2, 5.89, 20.68], [1.07, 4.37, 20.94], [3.2, 1.31, 21.38], [1.07, 6.95, 21.82], [3.2, 3.89, 22.42], [1.07, 11.98, 2.05], [3.2, 13.46, 2.31], [1.07, 9.41, 3.1], [3.2, 10.96, 3.27], [1.07, 14.02, 3.8], [3.2, 8.38, 4.26], [1.07, 11.48, 4.74], [3.2, 13.01, 5.0], [1.07, 8.92, 5.68], [3.2, 10.45, 5.94], [1.07, 13.53, 6.47], [3.2, 7.9, 6.84], [1.07, 10.98, 7.39], [3.2, 12.51, 7.64], [1.08, 8.42, 8.3], [3.2, 9.95, 8.59], [1.07, 13.05, 9.08], [3.2, 7.41, 9.48], [1.07, 10.49, 10.08], [3.19, 12.02, 10.24], [1.12, 7.98, 10.9], [3.19, 9.48, 11.31], [1.02, 12.56, 11.63], [3.19, 11.6, 12.82], [1.02, 9.96, 12.82], [3.38, 14.08, 11.89], [0.97, 12.34, 14.06], [3.08, 9.56, 14.36], [1.07, 7.89, 14.58], [3.22, 12.0, 15.42], [1.01, 10.42, 15.65], [3.16, 7.42, 16.19], [1.04, 13.07, 16.53], [3.2, 9.96, 17.07], [1.1, 8.45, 17.38], [3.19, 12.55, 18.03], [1.07, 11.02, 18.25], [3.2, 7.93, 18.81], [1.07, 13.57, 19.21], [3.19, 10.5, 19.72], [1.07, 8.97, 19.95], [3.2, 13.05, 20.68], [1.07, 11.53, 20.95], [3.2, 8.46, 21.38], [1.07, 14.1, 21.82], [3.2, 11.04, 22.42], [0.33, 0.5, 14.13], [2.66, -0.19, 14.06]]}, "run_times": ["search for forms and paths on the learned potential PET-MAD, 44 runs (95 to 109 atoms): 2 to 2,906 s each on 8 vCPUs (AMD EPYC, AMD EPYC 9755, Intel Xeon).", "search for forms and paths on the learned potential PET-MAD, 6 runs (107 to 109 atoms): 31 to 6,393 s each on 16 vCPUs (AMD EPYC, AMD EPYC 9755).", "force constants on the learned potential PET-MAD, from which DFT's optimiser starts, 46 runs (107 to 109 atoms): 32 to 281 s each on 8 vCPUs (AMD EPYC, AMD EPYC 9755, Intel Xeon).", "r²SCAN relaxations of forms, paths and saddles in our DFT code, 55 runs (107 to 109 atoms): 13 to 339 s each on one H100.", "r²SCAN single point, with a search for lower electronic states, in our DFT code, 29 runs (96 to 109 atoms): 41 to 56 s each on one H100.", "PBEsol stresses of the perfect crystal, for its lattice, in our DFT code (2 atoms): 13 s on 16 vCPUs (AMD EPYC).", "PBEsol single point, with a search for lower electronic states, in our DFT code, 18 runs (95 to 109 atoms): 238 to 909 s each on 8 vCPUs (AMD EPYC, AMD EPYC 9755, Intel Xeon).", "RPBE stresses of the perfect crystal, for its lattice, in our DFT code (2 atoms): 13 s on 16 vCPUs (AMD EPYC).", "RPBE single point, with a search for lower electronic states, in our DFT code, 18 runs (95 to 109 atoms): 251 to 922 s each on 8 vCPUs (AMD EPYC, AMD EPYC 9755, Intel Xeon).", "r²SCAN relaxations of forms, paths and saddles in our DFT code, 13 runs (95 to 96 atoms): 249 to 952 s each on 8 vCPUs (AMD EPYC 9755).", "r²SCAN single point, with a search for lower electronic states, in our DFT code, 4 runs (95 atoms): 1,302 to 1,543 s each on 8 vCPUs (AMD EPYC 9755).", "r²SCAN single point, with a search for lower electronic states, in our DFT code (96 atoms): 357 s on 16 vCPUs (AMD EPYC)."]}